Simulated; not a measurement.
{"formula": "La2GdSbO7", "space_group": "Imma", "property": "electric field gradients and quadrupole couplings", "method": {"name": "r²SCAN", "program": "dft", "known_error": "In our tests on 74 crystals, none a known magnet or with a U, 83 quadrupole couplings lay typically 10% from the measured ones, but small ones can be far off, and in four salts with nearly degenerate d orbitals Fe's Mössbauer splittings were mostly 1.6 to 3 times too large."}, "notes": ["The gradients are for atoms at rest. Vzz is the tensor's principal value of largest size. A coupling is the size of eQVzz/h, for the isotope's tabulated quadrupole moment Q (Stone, IAEA, INDC(NDS)-0833, 2021). A site's number counts its element's sites in the structure's order.", "Spin–orbit coupling is left out, which can move the gradients at and beside Gd and Sb. In our tests it moved some heavy elements' by next to nothing, and Bi's in Bi₂Se₃ by over half.", "The gradient at Gd is less sure than the known error says: in our tests on three metals, Gd's was 0.4 to 1.6 times the measured one.", "The gradients are those of the magnetic state, whose order, uneven filling of the orbitals or slight distortion can give a site a gradient or an asymmetry that the structure's symmetry forbids. Where it makes a site's atoms differ, the largest is given. An NQR line leaves out the hyperfine field of that order, which would split it.", "The remaining notes are on the crystal's structure and ground state.", "The gap in r²SCAN is typically 20 to 30% too narrow, by our tests.", "r²SCAN can choose the wrong magnetic order, or give one to a crystal that really has none."], "values": {"sites": {"La1": {"Vzz_1e21_V_per_m2": -17.1, "asymmetry": 0.69, "isotope": "139La", "quadrupole_coupling_size_MHz": 85.4, "highest_NQR_line_MHz": 17.4}, "La2": {"Vzz_1e21_V_per_m2": -18.9, "asymmetry": 0.79, "isotope": "139La", "quadrupole_coupling_size_MHz": 94.2, "highest_NQR_line_MHz": 18.9}, "Gd": {"Vzz_1e21_V_per_m2": 24.9, "asymmetry": 0.38, "isotope": "155Gd", "quadrupole_coupling_size_MHz": 766, "highest_NQR_line_MHz": 392}, "Sb": {"Vzz_1e21_V_per_m2": 10.4, "asymmetry": 0.36, "Vzz_axis": "along b", "isotope": "121Sb", "quadrupole_coupling_size_MHz": 137, "highest_NQR_line_MHz": 40.0}, "O1": {"Vzz_1e21_V_per_m2": 1.09, "asymmetry": 0.69, "isotope": "17O", "quadrupole_coupling_size_MHz": 0.675, "highest_NQR_line_MHz": 0.188}, "O2": {"Vzz_1e21_V_per_m2": 9.35, "asymmetry": 0.79, "isotope": "17O", "quadrupole_coupling_size_MHz": 5.79, "highest_NQR_line_MHz": 1.59}, "O3": {"Vzz_1e21_V_per_m2": -1.89, "asymmetry": 0.06, "isotope": "17O", "quadrupole_coupling_size_MHz": 1.17, "highest_NQR_line_MHz": 0.351}, "O4": {"Vzz_1e21_V_per_m2": 7.96, "asymmetry": 0.1, "isotope": "17O", "quadrupole_coupling_size_MHz": 4.92, "highest_NQR_line_MHz": 1.47}}}, "structure": {"cell": {"a": 7.663, "b": 7.784, "c": 10.943}, "sites": [["La", "4a", 0, 0, 0], ["La", "4c", 0.25, 0.25, 0.25], ["Gd", "4d", 0.25, 0.25, 0.75], ["Sb", "4b", 0, 0, 0.5], ["O", "4e", 0, 0.25, 0.13], ["O", "4e", 0, 0.25, 0.4477], ["O", "4e", 0, 0.25, 0.861], ["O", "16j", 0.1897, 0.0216, 0.6228]], "relaxed_in": "r²SCAN", "starting_structure": "a guess, made by putting other elements into another crystal's structure, and relaxing or resizing it with learned potentials"}, "ground_state": {"method": "r²SCAN", "program": "dft", "energy_above_hull_meV_per_atom": 4, "magnetic_order": "antiferromagnetic"}, "notes_on_the_results": {"notes": ["By Löwdin's projections, Sb's p orbital along the axis of Vzz holds 0.59 electrons, and the two across it 0.59 each on average. These counts move charge from anions to cations, so they compare only between sites with like neighbours, and to about 0.03 electron. In our tests an imbalance of under 0.2 electron followed the gradient poorly."]}, "run_times": {"this_property": ["r²SCAN single point with electric field gradients (22 atoms, 5×5×5 k-mesh, spin-polarised): 88 s on 16 vCPUs (Intel Xeon).", "r²SCAN single point (22 atoms, 5×5×5 k-mesh, spin-polarised): 69 s on 16 vCPUs (Intel Xeon).", "Together these used 42 vCPU-minutes."]}}